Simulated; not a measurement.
{"formula": "C6H20CuN4O6", "space_group": "P-1", "property": "refractive index and optical absorption", "method": {"name": "r²SCAN+rVV10 by independent particles, moved to HSE06's gap, without excitons, local fields, phonons or spin–orbit coupling", "program": "dft", "known_error": "We have no test on magnets, and in our tests on 54 other crystals with direct gaps over 1.2 eV, it missed the refractive index measured below the gap by 3% on average."}, "notes": ["In a magnet one shift for all transitions is crude, and those within an ion's own shell, which colour many such crystals, are missing. Local fields, which are strong in a molecule or a molecular ion, would lower the index most along its bonds, and can halve the birefringence, though they hardly changed a carbonate's.", "The onsets share the error of HSE06's gap. In our tests on nine magnetic oxides of copper, HSE06's gap was always wider than the measured one, by 1.4 eV on average.", "Coordinates of k are in the reciprocal axes of the conventional cell.", "The remaining notes are on the crystal's structure and ground state.", "Without a U, the gap in r²SCAN+rVV10 of a compound with moments on an open d shell can be several times too narrow.", "r²SCAN+rVV10 can choose the wrong magnetic order, or give one to a crystal that really has none."], "caution": "The crystal's structure or ground state is in some doubt; see the notes after the results.", "values": {"refractive_index_at_long_wavelengths": 1.56, "electronic_permittivity": 2.44, "refractive_index_at_589_nm": 1.58, "refractive_index_at_589_nm_by_polarisation": {"at 20° from a": 1.52, "at 43° from c": 1.57, "at 34° from b": 1.63}, "birefringence_at_long_wavelengths": 0.104, "birefringence_at_589_nm": 0.111, "abbe_number": 63, "onset_of_direct_absorption_at_1_per_μm_eV": 4.58, "onset_above_band_gap_eV": 0.55, "onset_of_direct_absorption_at_10_per_μm_eV": 6.49, "direct_absorption_at_589_nm_per_μm": 0, "efficiency_of_an_ideal_solar_cell_0.5_μm_thick_by_direct_absorption_percent": 0.0}, "structure": {"cell": {"a": 6.324, "b": 6.547, "c": 7.912, "alpha": 90.66, "beta": 107.45, "gamma": 108.13}, "sites": [["N", "2i", 0.1542, 0.3211, 0.0511], ["N", "2i", 0.2665, 0.9877, 0.2152], ["H", "2i", 0.0617, 0.3774, 0.1154], ["H", "2i", 0.1515, 0.3953, 0.9374], ["H", "2i", 0.1826, 0.8652, 0.7364], ["H", "2i", 0.176, 0.0957, 0.7082], ["H", "2i", 0.1976, 0.8835, 0.295], ["H", "2i", 0.2731, 0.2343, 0.389], ["H", "2i", 0.3893, 0.94, 0.1812], ["H", "2i", 0.4749, 0.5331, 0.2353], ["H", "2i", 0.4432, 0.7735, 0.5967], ["H", "2i", 0.5014, 0.3348, 0.0964], ["Cu", "1a", 0, 0, 0], ["C", "2i", 0.0264, 0.441, 0.5853], ["C", "2i", 0.3818, 0.208, 0.312], ["C", "2i", 0.3946, 0.3649, 0.173], ["O", "2i", -0.0087, 0.754, 0.4376], ["O", "2i", 0.0821, 0.5518, 0.7325], ["O", "2i", 0.2531, 0.0141, 0.7943]], "relaxed_in": "r²SCAN+rVV10", "starting_structure": "a measured one from the Crystallography Open Database"}, "ground_state": {"method": "r²SCAN+rVV10", "program": "dft", "energy_above_hull_meV_per_atom": 100, "magnetic_order": "ferromagnetic", "kind_of_order_is_decided_in_this_method": false}, "notes_on_the_results": {"notes": ["Every transition is moved up by 2.25 eV, which makes the least direct gap 4.56 eV, as in HSE06. The band gap in HSE06 is 4.04 eV, and without a phonon or the flip of a spin nothing is absorbed between the two.", "The transition across r²SCAN+rVV10's least direct gap, at the zone-boundary point k = (0, 0, 0.5), is forbidden or nearly so: its Kane energy 2|p|²/m is under 0.01 eV. The first transition at that point whose mean Kane energy is 1 eV or more lies 2.58 eV higher.", "Some polarisation reaches 1 per μm at 4.56 eV, and each has done so by 5.32 eV. But they don't all reach it at once until 6.43 eV.", "Up to 12 eV, the mean ε₂, smoothed by 0.1 eV, has 5 peaks, of which the lowest in energy and the most prominent are 0.77 at 6.7 eV, 1.8 at 7.7 eV, 1.7 at 10.3 eV and 1.9 at 11.1 eV.", "The remaining notes are on the crystal's structure and ground state.", "Its volume ends 5% smaller than in the measured structure from which it began. The calculation leaves out thermal and zero-point expansion.", "The magnetic order is undecided, since the lowest states are too close to rank with confidence."]}, "run_times": {"this_property": ["HSE06 single point with band energies (37 atoms, 24 k-points, bands at 4 k-points, spin-polarised): 42 s on 16 vCPUs (AMD EPYC).", "r²SCAN+rVV10 single point with independent-particle optics (37 atoms, 144 k-points, 72-point k-mesh for the optics, 140 bands, k·p interpolation between the k-points, spin-polarised): 61 s on 16 vCPUs (AMD EPYC).", "r²SCAN+rVV10 single point with independent-particle optics (37 atoms, 144 k-points, 1 k-point for the optics, 47 empty bands, spin-polarised): 60 s on 16 vCPUs (AMD EPYC).", "Together these used 43 vCPU-minutes."]}}